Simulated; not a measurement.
{"formula": "Ba2MgSi2O7", "space_group": "P-42_1m", "property": "effective masses", "method": {"name": "r²SCAN without spin–orbit coupling or phonons, as the bare bands' conductivity masses, averaged over each edge's carriers at 300 K", "program": "The DFT code and BoltzTraP2 26.3.1"}, "notes": ["A carrier's mass is the harmonic mean over directions.", "The distance to the next band is the least at one k-point, among the states within 0.1 eV of the edge.", "Coordinates of k are in the reciprocal axes of the conventional cell.", "The remaining notes are on the crystal's structure and ground state.", "The gap in r²SCAN is typically 20 to 30% too narrow, by our tests."], "caution": "Some of these results are doubtful; see the notes after them.", "structure": {"cell": {"a": 8.213, "c": 5.424}, "sites": [["Ba", "4e", 0.1647, 0.6647, 0.4899], ["Mg", "2a", 0, 0, 0], ["Si", "4e", 0.3629, 0.8629, 0.0448], ["O", "2c", 0, 0.5, 0.8617], ["O", "4e", 0.3593, 0.8593, 0.7487], ["O", "8f", 0.0778, 0.1944, 0.8226]], "relaxed_in": "r²SCAN", "starting_structure": "a calculated one from the Materials Project"}, "values": {"electron_mass_mₑ": 0.5, "electron_masses_by_direction_mₑ": {"in the ab plane": 0.47, "along c": 0.57}, "electron_density_of_states_mass_mₑ": 0.49, "effective_density_of_conduction_states_at_300_K_per_cm3": 8.6e+18, "conduction_bottom_at": "Γ", "distance_to_the_next_conduction_band_eV": 0.96, "hole_mass_mₑ": 8.8, "hole_masses_by_direction_mₑ": {"in the ab plane": 17, "along c": 4.4}, "hole_density_of_states_mass_mₑ": 15, "effective_density_of_valence_states_at_300_K_per_cm3": 1.5e+21, "valence_top_at": "near k = (0.39, 0.06, 0.5)", "distance_to_the_next_valence_band_eV": 0.0}, "ground_state": {"method": "r²SCAN", "program": "dft", "energy_above_hull_meV_per_atom": 0, "magnetic_order": "none"}, "notes_on_the_results": {"on_the_method": {"known_error": "We have no test on bands as narrow as its holes', whose masses depend strongly on the functional, and whose real carriers often hop as small polarons, while in our tests the electrons' masses of 12 semiconductors were 8% off HSE06's."}}, "run_times": {"this_property": ["r²SCAN single point with band energies, 5 runs (24 atoms, 24 k-points): from 11 s (bands at 26 k-points) to 73 s (bands at 320 k-points) on 16 vCPUs, summing to 3.8 min.", "r²SCAN single point with band energies, 2 runs (24 atoms, 24 k-points): 14 s (bands at 1 k-point) and 16 s (bands at 3 k-points) on 4 vCPUs (Intel Xeon).", "BoltzTraP2, band interpolation and Boltzmann transport (24 atoms, 11 bands, 203 irreducible k-points): 10 s on 4 vCPUs (Intel Xeon).", "Together these used 63 vCPU-minutes."]}}